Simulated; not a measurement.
{"formula": "ThSe3", "space_group": "P2_1/m", "property": "infrared spectrum", "method": {"name": "r²SCAN+rVV10, from the harmonic vibrations at Γ and the Born charges, with the response to a field in r²SCAN", "program": "dft", "known_error": "In our tests of r²SCAN on 200 measured infrared and Raman lines of 41 crystals, half of the frequencies were within 1.6% and nine in ten within 7%, soft ones worst, but no intensity was compared with a measurement."}, "notes": ["By symmetry, the optical modes are 8Ag + 4Bg, seen in Raman spectra alone; and 3Au + 6Bu, seen in infrared spectra alone.", "Only a few kinds of bond are examined in naming a mode's motion, so it may also stretch others.", "The lines are at their harmonic, transverse frequencies. Stability away from Γ wasn't calculated. Intensities are areas, averaged over directions and for a mole of the formula as it's written. A relative one has the largest as 100, and is null where symmetry forbids the line. Brackets give the direction of the field that is absorbed. Only the main shares of the kinetic energy are given.", "The values leave out spin–orbit coupling.", "The remaining notes are on the crystal's structure and ground state.", "The gap in r²SCAN+rVV10 is typically 20 to 30% too narrow, by our tests."], "values": {"infrared_active_lines": 9, "strongest_line_cm-1": 144, "its_intensity_km_per_mol": 280, "total_intensity_km_per_mol": 561, "highest_polar_longitudinal_frequency_cm-1": 287, "lines": [{"frequency_cm-1": 44, "symmetry": "Ag", "relative_intensity": null, "raman_active": true, "kinetic_energy": "Se 88%", "motion": "shifts Se₂ groups"}, {"frequency_cm-1": 45, "symmetry": "Bu (⊥ b)", "relative_intensity": 1, "raman_active": false, "kinetic_energy": "Se 89%", "motion": "turns Se₂ groups"}, {"frequency_cm-1": 51, "symmetry": "Bg", "relative_intensity": null, "raman_active": true, "kinetic_energy": "Th 55%, Se 45%"}, {"frequency_cm-1": 61, "symmetry": "Ag", "relative_intensity": null, "raman_active": true, "kinetic_energy": "Th 59%, Se 41%"}, {"frequency_cm-1": 77, "symmetry": "Ag", "relative_intensity": null, "raman_active": true, "kinetic_energy": "Se 53%, Th 47%"}, {"frequency_cm-1": 101, "symmetry": "Au (∥ b)", "relative_intensity": 0, "raman_active": false, "kinetic_energy": "Se 100%", "motion": "turns Se₂ groups"}, {"frequency_cm-1": 103, "symmetry": "Bg", "relative_intensity": null, "raman_active": true, "kinetic_energy": "Se 100%", "motion": "turns Se₂ groups"}, {"frequency_cm-1": 120, "symmetry": "Au (∥ b)", "relative_intensity": 1, "raman_active": false, "kinetic_energy": "Se 100%"}, {"frequency_cm-1": 132, "symmetry": "Bg", "relative_intensity": null, "raman_active": true, "kinetic_energy": "Se 100%"}, {"frequency_cm-1": 140, "symmetry": "Bu (⊥ b)", "relative_intensity": 4, "raman_active": false, "kinetic_energy": "Se 96%"}, {"frequency_cm-1": 142, "symmetry": "Bu (⊥ b)", "relative_intensity": 3, "raman_active": false, "kinetic_energy": "Se 86%", "motion": "shifts Se₂ groups"}, {"frequency_cm-1": 142, "symmetry": "Bg", "relative_intensity": null, "raman_active": true, "kinetic_energy": "Se 56%, Th 44%", "motion": "stretches Th–Se"}, {"frequency_cm-1": 143, "symmetry": "Ag", "relative_intensity": null, "raman_active": true, "kinetic_energy": "Se 94%"}, {"frequency_cm-1": 144, "symmetry": "Au (∥ b)", "relative_intensity": 100, "raman_active": false, "kinetic_energy": "Th 50%, Se 50%", "motion": "stretches Th–Se"}, {"frequency_cm-1": 148, "symmetry": "Ag", "relative_intensity": null, "raman_active": true, "kinetic_energy": "Se 86%"}, {"frequency_cm-1": 162, "symmetry": "Bu (⊥ b)", "relative_intensity": 63, "raman_active": false, "kinetic_energy": "Se 62%, Th 38%", "motion": "stretches Th–Se"}, {"frequency_cm-1": 163, "symmetry": "Ag", "relative_intensity": null, "raman_active": true, "kinetic_energy": "Se 51%, Th 49%", "motion": "stretches Th–Se"}, {"frequency_cm-1": 180, "symmetry": "Bu (⊥ b)", "relative_intensity": 23, "raman_active": false, "kinetic_energy": "Se 67%, Th 33%", "motion": "stretches Th–Se"}, {"frequency_cm-1": 180, "symmetry": "Ag", "relative_intensity": null, "raman_active": true, "kinetic_energy": "Se 90%", "motion": "stretches Th–Se"}, {"frequency_cm-1": 285, "symmetry": "Bu (⊥ b)", "relative_intensity": 5, "raman_active": false, "kinetic_energy": "Se 99%", "motion": "stretches Se–Se"}, {"frequency_cm-1": 288, "symmetry": "Ag", "relative_intensity": null, "raman_active": true, "kinetic_energy": "Se 99%", "motion": "stretches Se–Se"}]}, "structure": {"cell": {"a": 5.746, "b": 4.239, "c": 9.624, "beta": 97.33}, "sites": [["Th", "2e", 0.2161, 0.25, 0.3412], ["Se", "2e", 0.0355, 0.25, 0.8334], ["Se", "2e", 0.6255, 0.25, 0.8437], ["Se", "2e", 0.736, 0.25, 0.4388]], "relaxed_in": "r²SCAN+rVV10", "starting_structure": "a calculated one from the Materials Project"}, "ground_state": {"method": "r²SCAN+rVV10", "program": "dft", "energy_above_hull_meV_per_atom": 6, "magnetic_order": "none"}, "notes_on_the_results": {"notes": ["The Born charges, as means over directions and each element's atoms, are 4.25 for Th and −1.42 for Se. A line's dipole needn't follow from the mean Born charges, since their principal values run from 2.90 to 5.82 for Th and from −3.11 to −0.18 for Se."]}, "run_times": {"this_property": ["r²SCAN+rVV10 finite-difference Γ-point phonons with their ground state (8 atoms, 72 k-points): 91 s on 16 vCPUs (Intel Xeon).", "r²SCAN DFPT permittivity and Born charges with their ground state (8 atoms, 72 k-points, further k-points of its own for the field's response): 40 s on 16 vCPUs (AMD EPYC).", "Together these used 35 vCPU-minutes."]}}